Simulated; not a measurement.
{"formula": "Hf2Co5B4", "space_group": "Fmmm", "property": "orbital make-up of the electronic states", "method": {"name": "r²SCAN, with Löwdin's projections of the states", "program": "our DFT code", "known_error": "In our tests on 61 crystals, our DFT code and VASP agreed within 0.05 eV on a centre and 1 point on a share nine times in ten, but another choice of orbitals often changes a share by 10 to 60% of itself, and typically moves a centre by 0.1 eV, or by 0.3 for an early metal's d and 0.7 for a metal's p."}, "notes": ["Our DFT code projects the states on free atoms' orbitals, made orthogonal by Löwdin's method, and our own script averages over energy, so counts and shares are approximate.", "A shell's centre is the mean energy of the middle 80% of its filled states, over all its element's atoms, and its marks are the means around their 10% and 90% points. Its count includes its share of the bonds, so a formally empty shell has one too.", "Energies are from the Fermi level, and states are counted down to −12 eV, or −17 for Hf 5d and B 2p. A shell may have gaps between its marks, so its centre is a mean and needn't be a level. Weight in a distant band can pull a mark far out, and the centre too.", "Densities of states are of both spins, and are converged to about 5%, except beside narrow peaks and in dips. Those at the Fermi level are averaged over about 0.1 eV, so beside a steep edge they take in its tail.", "The rest of the states lies in shells that aren't named, such as most elements' outer s, or in no orbital, as between the atoms. Most metals' empty p shells aren't projected on, so their neighbours' counts and shares take in part of that weight.", "These states are calculated without spin–orbit coupling, which would split Hf 5d.", "The remaining notes are on the crystal's structure and ground state.", "r²SCAN puts the magnetic metals Cr, Fe and Co too low in energy beside many of their compounds, so one that has been made can seem unstable, most of all where that element is among its competing phases.", "r²SCAN can give a metal moments that are too large, or that the real one lacks, and can choose the wrong order."], "structure": {"cell": {"a": 4.847, "b": 8.608, "c": 10.845}, "sites": [["Hf", "8i", 0, 0, 0.3579], ["Co", "4a", 0, 0, 0], ["Co", "8e", 0.25, 0.25, 0], ["Co", "8f", 0.25, 0.25, 0.25], ["B", "16m", 0, 0.1423, 0.1381]], "relaxed_in": "r²SCAN", "starting_structure": "a guess, made by putting other elements into a known structure and scaling its cell"}, "values": {"filled_shells": {"Hf 5d": {"electrons_per_atom": 2.9, "centre_eV": -3.23, "lower_mark_eV": -7.8, "upper_mark_eV": -0.6}, "Co 3d": {"electrons_per_atom": 7.8, "centre_eV": -2.58, "lower_mark_eV": -5.0, "upper_mark_eV": -0.9}, "B 2p": {"electrons_per_atom": 2.6, "centre_eV": -4.36, "lower_mark_eV": -7.2, "upper_mark_eV": -1.7}}, "states_at_the_fermi_level_per_eV_per_atom": 0.45, "mean_states_per_eV_per_atom_in_ranges_from_the_fermi_level": {"−1.5 to 0 eV": 0.77, "−0.3 to 0 eV": 0.4, "0 to 0.3 eV": 0.51, "0 to 1.5 eV": 0.6}, "shares_at_the_fermi_level_percent": {"Co 3d": 55, "Hf 5d": 24, "B 2p": 13, "the rest": 8}, "states_at_the_fermi_level_per_eV_per_atom_of_its_element": {"Hf 5d": 0.6, "Co 3d": 0.55, "B 2p": 0.16}}, "ground_state": {"method": "r²SCAN", "program": "our DFT code", "energy_above_hull_meV_per_atom": 111, "magnetic_order": "antiferromagnetic"}, "notes_on_the_results": {"notes": ["Within 1.5 eV of the Fermi level the density of states, per eV and atom and averaged over about 0.1 eV, is highest (1.27) at the lower end of that range. Within 1.5 eV of the Fermi level it is lowest (0.37) at +0.50 eV."]}, "run_times": {"this_property": ["Our DFT code, r²SCAN single point with density of states (22 atoms, 288 k-points, 1,400-point k-mesh for the density of states, spin-polarised): 2.0 min on 16 vCPUs (AMD EPYC)."]}}